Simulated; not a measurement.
{"formula": "YSc2Ag", "space_group": "P4mm", "property": "orbital make-up of the electronic states", "method": {"name": "r²SCAN, with Löwdin's projections of the states", "program": "our DFT code", "known_error": "In our tests on 61 crystals, our DFT code and VASP agreed within 0.05 eV on a centre and 1 point on a share nine times in ten, but another choice of orbitals often changes a share by 10 to 60% of itself, and typically moves a centre by 0.1 eV, or by 0.3 for an early metal's d and 0.7 for a metal's p."}, "notes": ["Our DFT code projects the states on free atoms' orbitals, made orthogonal by Löwdin's method, and our own script averages over energy, so counts and shares are approximate.", "A shell's centre is the mean energy of the middle 80% of its filled states, over all its element's atoms, and its marks are the means around their 10% and 90% points. Its count includes its share of the bonds, so a formally empty shell has one too.", "Energies are from the Fermi level, and states are counted down to −12 eV, or −17 for Y 4d and Sc 3d. A shell may have gaps between its marks, so its centre is a mean and needn't be a level. Weight in a distant band can pull a mark far out, and the centre too.", "Densities of states are of both spins, and are converged to about 5%, except beside narrow peaks and in dips. Those at the Fermi level are averaged over about 0.1 eV, so beside a steep edge they take in its tail.", "The rest of the states lies in shells that aren't named, such as most elements' outer s, or in no orbital, as between the atoms. Most metals' empty p shells aren't projected on, so their neighbours' counts and shares take in part of that weight.", "The d shells of Y and Sc are wide enough to take in part of the neighbours' states, so their weight in the filled states and at the Fermi level can be too high.", "The remaining notes are on the crystal's structure and ground state.", "r²SCAN can give a metal moments that are too large, or that the real one lacks, and can choose the wrong order."], "structure": {"cell": {"a": 3.467, "c": 8.205}, "sites": [["Y", "1a", 0, 0, 0], ["Sc", "1a", 0, 0, 0.4374], ["Sc", "1b", 0.5, 0.5, 0.7004], ["Ag", "1b", 0.5, 0.5, 0.2453]], "relaxed_in": "r²SCAN", "starting_structure": "a calculated one from the Alexandria database"}, "values": {"filled_shells": {"Y 4d": {"electrons_per_atom": 2.2, "centre_eV": -1.2, "lower_mark_eV": -3.8, "upper_mark_eV": -0.2}, "Sc 3d": {"electrons_per_atom": 1.8, "centre_eV": -0.98, "lower_mark_eV": -3.1, "upper_mark_eV": -0.2}, "Ag 4d": {"electrons_per_atom": 9.7, "centre_eV": -5.28, "lower_mark_eV": -5.6, "upper_mark_eV": -4.9}}, "states_at_the_fermi_level_per_eV_per_atom": 0.86, "mean_states_per_eV_per_atom_in_ranges_from_the_fermi_level": {"−1.5 to 0 eV": 0.93, "−0.3 to 0 eV": 0.96, "0 to 0.3 eV": 0.82, "0 to 1.5 eV": 1.2}, "shares_at_the_fermi_level_percent": {"Sc 3d": 48, "Y 4d": 35, "Ag 4d": 2, "the rest": 15}, "states_at_the_fermi_level_per_eV_per_atom_of_its_element": {"Y 4d": 1.23, "Sc 3d": 0.83, "Ag 4d": 0.06}}, "ground_state": {"method": "r²SCAN", "program": "our DFT code", "energy_above_hull_meV_per_atom": 63, "magnetic_order": "ferromagnetic"}, "notes_on_the_results": {"notes": ["Within 1.5 eV of the Fermi level the density of states, per eV and atom and averaged over about 0.1 eV, is highest (1.70) at +1.35 eV. Within 1.5 eV of the Fermi level it is lowest (0.55) at the lower end of that range."]}, "run_times": {"this_property": ["Our DFT code, r²SCAN single point with density of states (4 atoms, 500 k-points, 2,888-point k-mesh for the density of states, spin-polarised): 97 s on 4 vCPUs (Intel Xeon)."]}}